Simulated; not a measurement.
{"formula": "Tl2Hg3S4", "space_group": "C2/c", "property": "relaxed structure and ground state", "method": {"name": "B3LYP", "program": "dft", "in_general": "The crystal is relaxed with density functional theory in a plane-wave PAW code, using B3LYP, a hybrid functional that was fitted to molecules, with a fifth of exact exchange, with spin. DFT starts from a learned potential's guess (PET-MAD or PET-OMat) where that lies near the starting structure, and from the starting structure too where the guess goes far. A few collinear magnetic orders are tried wherever a moment survives, and the relaxation keeps the starting symmetry unless such an order lowers it. All this is at 0 K, for perfectly ordered crystals, without zero-point energy, spin–orbit coupling, a Hubbard U or long-range dispersion forces. Here r²SCAN relaxes each crystal first and searches its magnetic orders. B3LYP then relaxes it again on a coarser k-mesh, and its energy is corrected to the usual mesh by the change that r²SCAN shows between the two. In HSE06, where we tested it, that leaves an error of about 2 meV per atom in an insulator, and up to 20 in a metal. Where both functionals give a crystal no moments and a gap of over 0.15 eV, and r²SCAN shows that the coarser mesh displaces its structure, that is corrected in the same way.", "caveats": ["Spin–orbit coupling, which is left out, may narrow this gap. In our tests on 202 insulators with thallium, pooled over methods from PBE and r²SCAN to hybrids and G₀W₀, it took 0.15 eV off the gap in the median, and up to 1.0."]}, "structure": {"cell": {"a": 13.237, "b": 6.874, "c": 14.332, "beta": 107.61}, "sites": [["Tl", "8f", 0.1901, 0.0444, 0.077], ["Hg", "4e", 0, 0.0488, 0.25], ["Hg", "8f", 0.0728, 0.4614, 0.6631], ["S", "8f", 0.0156, 0.2525, 0.4084], ["S", "8f", 0.1611, 0.1848, 0.7471]], "relaxed_in": "B3LYP", "starting_structure": "a measured one from the Crystallography Open Database", "before_relaxation": {"space_group": "C2/c", "cell": {"a": 11.493, "b": 6.695, "c": 12.937, "beta": 114.98}, "sites": [["Tl", "8f", 0.174, 0.0785, 0.0494], ["Hg", "4e", 0, 0.1252, 0.25], ["Hg", "8f", 0.0616, 0.3869, 0.6522], ["S", "8f", 0.0871, 0.3527, 0.4256], ["S", "8f", 0.1787, 0.1093, 0.7566]]}}, "values": {"volume_Å3_per_atom": 34.53, "density_g_per_cm3": 6.09, "formation_energy_eV_per_atom": -0.267, "band_gap_eV": 2.94, "least_direct_gap_eV": 3.11, "magnetic_order": "none"}, "measured": ["The calculation began from the structure of COD 4000817 (Johnsen et al., Chemistry of Materials, 2011, doi:10.1021/cm2019857)."], "notes_on_the_results": {"notes": ["Relaxed Tl₂Hg₃S₄: space group C2/c, 18 atoms in the primitive cell, 34.53 Å³ per atom, 6.09 g/cm³", "Neighbours: Tl has 4 S at 3.02 to 3.46 Å [TlS₄, all to one side, with angles of 82 to 173°]. Hg1 has 4 S (2 at 2.62 and 2 at 2.68 Å) [HgS₄ tetrahedron, angles 99 to 119°]. Hg2 has 2 S at 2.36 Å (175° apart). S1 has 2 Hg at 2.36 and 2.62 Å (100° apart) and 2 Tl at 3.14 and 3.46 Å. S2 has 2 Hg at 2.36 and 2.68 Å (103° apart) and 2 Tl at 3.02 and 3.27 Å. The shortest Hg–Hg distance is 3.58 Å.", "Formation energy: −0.267 eV per atom, from hcp Tl (space group P6_3/mmc), solid Hg (space group R-3m) and orthorhombic S₈ (space group Fddd).", "Magnetism: no moments.", "r²SCAN had relaxed the crystal to 26.89 Å³ per atom.", "Band gap (B3LYP): 2.94 eV, indirect, from the zone-boundary point k = (0.5, 0.5, −0.5) to a point near k = (0, 0.13, 0). The least direct gap is 3.11 eV, at a point near k = (1, 0.27, 0). Spin–orbit coupling, which is left out, may narrow this gap. In our tests on 202 insulators with thallium, pooled over methods from PBE and r²SCAN to hybrids and G₀W₀, it took 0.15 eV off the gap in the median, and up to 1.0. On this structure r²SCAN's gap is 2.04 eV, and its least direct gap is 2.22 eV. Here k is in the reciprocal axes of the conventional cell."]}, "run_times": {"this_calculation": ["r²SCAN single point, 2 runs (18 atoms): 6 s (15 k-points) and 15 s (24 k-points, spin-polarised) on 4 vCPUs (AMD EPYC).", "r²SCAN single point (18 atoms, 72 k-points): 8 s on 16 vCPUs (AMD EPYC).", "r²SCAN relaxation, 2 runs (18 atoms): 9 s (24 k-points, 7 steps) and 10 s (100 k-points, 2 steps) on 16 vCPUs (AMD EPYC).", "B3LYP relaxation, 2 runs (18 atoms, 15 k-points): 47 s (2 steps) and 3.5 min (15 steps) on 16 vCPUs (AMD EPYC).", "r²SCAN single point with band energies, 2 runs (18 atoms, 15 k-points): 9 s (bands at 49 k-points) and 12 s (bands at 54 k-points) on 16 vCPUs (AMD EPYC).", "B3LYP single point with band energies (18 atoms, 15 k-points, bands at 5 k-points): 37 s on 16 vCPUs (AMD EPYC).", "Together these used 93 vCPU-minutes."]}}